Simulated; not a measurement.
{"formula": "AcAg(SeO3)2", "space_group": "R-3", "property": "effective masses", "method": {"name": "r²SCAN without spin–orbit coupling or phonons, as the bare bands' conductivity masses, averaged over each edge's carriers at 300 K", "program": "The DFT code and BoltzTraP2 26.3.1"}, "notes": ["A carrier's mass is the harmonic mean over directions.", "The distance to the next band is the least at one k-point, among the states within 0.1 eV of the edge.", "Spin–orbit coupling on its heavy atoms can change the masses markedly.", "Coordinates of k are in the reciprocal axes of the conventional cell.", "The remaining notes are on the crystal's structure and ground state.", "r²SCAN puts Cu's and Ag's filled d levels too high, so such a compound's gap is typically 0.8 to 1.5 eV too narrow, and can close."], "caution": "Some of these results are doubtful; see the notes after them.", "values": {"electron_mass_mₑ": 2.6, "electron_masses_by_direction_mₑ": {"in the ab plane": 2.0, "along c": 8.3}, "electron_density_of_states_mass_mₑ": 8.3, "effective_density_of_conduction_states_at_300_K_per_cm3": 6e+20, "conduction_bottom_at": "near k = (0.56, −0.29, 0.97)", "distance_to_the_next_conduction_band_eV": 0.63, "hole_mass_mₑ": 8.5, "hole_masses_by_direction_mₑ": {"in the ab plane": 8.1, "along c": 9.6}, "hole_density_of_states_mass_mₑ": 22, "effective_density_of_valence_states_at_300_K_per_cm3": 2.5e+21, "valence_top_at": "near k = (0.39, −0.08, 1.13)", "distance_to_the_next_valence_band_eV": 0.0}, "structure": {"cell": {"a": 5.457, "c": 19.204}, "sites": [["Ag", "3a", 0, 0, 0], ["Ac", "3b", 0, 0, 0.5], ["Se", "6c", 0, 0, 0.2841], ["O", "18f", 0.0161, 0.289, 0.7544]], "relaxed_in": "r²SCAN", "starting_structure": "a calculated one from the Alexandria database"}, "ground_state": {"method": "r²SCAN", "program": "dft", "energy_above_hull_meV_per_atom": 77, "magnetic_order": "none"}, "notes_on_the_results": {"notes": ["HSE06 puts the valence top at zone-boundary point k = (0.5, 0, 0.5), so the holes' masses may differ from these."], "on_the_method": {"known_error": "We have no test on bands as narrow as its holes', whose masses depend strongly on the functional, and whose real carriers often hop as small polarons, while in our tests the electrons' masses of 12 semiconductors were 8% off HSE06's."}}, "run_times": {"this_property": ["r²SCAN single point with band energies, 2 runs (10 atoms, 81 k-points): 15 s (bands at 2 k-points) and 22 s (bands at 56 k-points) on 4 vCPUs (Intel Xeon).", "r²SCAN single point with band energies, 4 runs (10 atoms, 81 k-points): from 19 s (bands at 289 k-points) to 31 s (bands at 320 k-points) on 16 vCPUs (Intel Xeon), summing to 99 s.", "BoltzTraP2, band interpolation and Boltzmann transport (10 atoms, 5 bands, 578 irreducible k-points): 9 s on 4 vCPUs (Intel Xeon).", "Together these used 29 vCPU-minutes."]}}